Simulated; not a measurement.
{"formula": "MnNiP", "space_group": "P-62m", "property": "orbital make-up of the electronic states", "method": {"name": "r²SCAN, with Löwdin's projections of the states", "program": "our DFT code", "known_error": "In our tests on 61 crystals, our DFT code and VASP agreed within 0.05 eV on a centre and 1 point on a share nine times in ten, but another choice of orbitals often changes a share by 10 to 60% of itself, and typically moves a centre by 0.1 eV, or by 0.3 for an early metal's d and 0.7 for a metal's p."}, "notes": ["Our DFT code projects the states on free atoms' orbitals, made orthogonal by Löwdin's method, and our own script averages over energy, so counts and shares are approximate.", "A shell's centre is the mean energy of the middle 80% of its filled states, over all its element's atoms, and its marks are the means around their 10% and 90% points. Its count includes its share of the bonds, so a formally empty shell has one too.", "Energies are from the Fermi level, and states are counted down to −12 eV, or −17 for P 3p. A shell may have gaps between its marks, so its centre is a mean and needn't be a level. Weight in a distant band can pull a mark far out, and the centre too.", "Densities of states are of both spins, and are converged to about 5%, except beside narrow peaks and in dips. Those at the Fermi level are averaged over about 0.1 eV, so beside a steep edge they take in its tail.", "The rest of the states lies in shells that aren't named, such as most elements' outer s, or in no orbital, as between the atoms. Most metals' empty p shells aren't projected on, so their neighbours' counts and shares take in part of that weight.", "The remaining notes are on the crystal's structure and ground state.", "A non-collinear magnetic order, of which none was calculated, may be lower.", "r²SCAN can give a metal moments that are too large, or that the real one lacks, and can choose the wrong order.", "r²SCAN's large moments on Mn made several metals' volumes over 5% too large in our tests."], "values": {"filled_shells": {"Mn 3d": {"electrons_per_atom": 5.7, "centre_eV": -2.91, "lower_mark_eV": -5.4, "upper_mark_eV": -0.9}, "Ni 3d": {"electrons_per_atom": 8.9, "centre_eV": -2.65, "lower_mark_eV": -4.9, "upper_mark_eV": -1.1}, "P 3p": {"electrons_per_atom": 4.0, "centre_eV": -5.47, "lower_mark_eV": -7.6, "upper_mark_eV": -1.8}}, "states_at_the_fermi_level_per_eV_per_atom": 0.26, "mean_states_per_eV_per_atom_in_ranges_from_the_fermi_level": {"−1.5 to 0 eV": 0.65, "−0.3 to 0 eV": 0.65, "0 to 0.3 eV": 0.18, "0 to 1.5 eV": 0.53}, "shares_at_the_fermi_level_percent": {"Mn 3d": 47, "Ni 3d": 28, "P 3p": 16, "the rest": 10}, "states_at_the_fermi_level_per_eV_per_atom_of_its_element": {"Mn 3d": 0.37, "Ni 3d": 0.22, "P 3p": 0.13}}, "structure": {"cell": {"a": 5.911, "c": 3.504}, "sites": [["Mn", "3f", 0.4011, 0, 0], ["Ni", "3g", 0.7453, 0, 0.5], ["P", "1a", 0, 0, 0], ["P", "2d", "1/3", "2/3", 0.5]], "relaxed_in": "r²SCAN", "starting_structure": "a calculated one from the Materials Project"}, "ground_state": {"method": "r²SCAN", "program": "our DFT code", "energy_above_hull_meV_per_atom": 0, "magnetic_order": "antiferromagnetic"}, "notes_on_the_results": {"notes": ["Within 1.5 eV of the Fermi level the density of states, per eV and atom and averaged over about 0.1 eV, is highest (1.00) at the lower end of that range. Within 1.5 eV of the Fermi level it is lowest (0.16) at +0.15 eV."]}, "run_times": {"this_property": ["Our DFT code, r²SCAN single point with density of states (18 atoms, 245 k-points, 1,690-point k-mesh for the density of states, spin-polarised): 31 s on 16 vCPUs (AMD EPYC)."]}}